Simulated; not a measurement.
{"formula": "SrZn2P2", "space_group": "P-3m1", "property": "lattice thermal conductivity", "of": {"temperature_K": 300}, "method": {"name": "the phonons' Boltzmann equation with three-phonon, four-phonon and isotope scattering, and wave-like tunnelling between branches, on forces from r²SCAN", "program": "The DFT code, phono3py 4.13 and FourPhonon 1.3, with our own scripts for the force constants", "known_error": "In our test of r²SCAN near 300 K on 44 crystals that are bonded in three dimensions, it lay typically 13% above single crystals' measured values and 50% above polycrystals', and one in ten was off by a factor of 2."}, "notes": ["The crystal is taken as perfectly ordered, and any mixing of its elements on one kind of site, as in a solid solution, would usually lower the conductivity, and greatly if their masses differ widely.", "The conductivity is a mean over directions, for the perfect lattice as it is at 0 K, whether or not that survives to this temperature.", "The force constants were fitted to the forces in 114 randomly displaced supercells, with Born charges found by perturbation theory with r²SCAN.", "The strongest bonds set the cubic forces' share, which says little of a loosely held atom.", "The carriers' medians are weighted by the heat that each mode carries, and that of the free path needn't be the product of the other two. These medians follow whichever modes still carry the heat, so more scattering can raise them.", "Branches are counted from the lowest at each wavevector.", "The phonons' mesh has 2,601 wavevectors, and a listed mode's share of the heat is that of all its equivalent wavevectors together. The modes nearest Γ also stand for the longer waves that the mesh misses, so their shares, and those of the lowest frequencies, depend on the mesh.", "Tunnelling between branches is in the conductivity, and is left out of the shares of the heat and of the medians.", "The grains' walls are taken to scatter every phonon. The values by axis within one grain have the bulk crystal's tunnelling.", "Wavevectors q are in the reciprocal axes of the conventional cell."], "values": {"conductivity_W_per_m_K": 7.9, "conductivity_by_axis_W_per_m_K": {"a": 8.9, "b": 8.9, "c": 5.9}, "isotopically_pure_conductivity_W_per_m_K": 8.3, "conductivity_in_100_nm_grains_W_per_m_K": 4.9, "conductivity_by_axis_within_one_100_nm_grain_W_per_m_K": {"a": 5.6, "b": 5.6, "c": 3.4}, "frequency_below_which_heat_is_carried_in_100_nm_grains_cm-1": {"50%": 80, "90%": 119}, "percent_of_heat_by_the_lowest_three_branches_in_100_nm_grains": 75, "lattice_thermal_diffusivity_mm2_per_s": 4.2, "isochoric_heat_capacity_MJ_per_m3_K": 1.88, "heat_carriers": {"median_free_path_nm": 52, "median_speed_km_per_s": 2.7, "median_lifetime_ps": 19, "percent_of_heat_capacity_that_carries_half_the_heat": 1.4}, "frequency_below_which_heat_is_carried_cm-1": {"50%": 69, "90%": 106}, "percent_of_heat_by_frequency_cm-1": {"0 to 20": 6, "20 to 40": 17, "40 to 60": 16, "60 to 80": 22, "80 to 100": 24, "100 to 120": 8, "120 to 140": 2, "over 140": 4}, "percent_of_heat_by_branch": {"1": 29, "2": 24, "3": 29, "4": 6, "5": 6, "6": 0, "7 to 15": 6}, "modes_that_carry_the_most_heat": [{"branch": 3, "at": "q = (1/17, 0, 0)", "equivalent_wavevectors": 6, "frequency_cm-1": 31, "speed_km_per_s": 5.6, "lifetime_ps": 40, "percent_of_heat": 2.7}, {"branch": 2, "at": "q = (1/17, 0, 0)", "equivalent_wavevectors": 6, "frequency_cm-1": 19, "speed_km_per_s": 3.4, "lifetime_ps": 100, "percent_of_heat": 2.6}, {"branch": 3, "at": "q = (0, 1/17, 1/9)", "equivalent_wavevectors": 6, "frequency_cm-1": 38, "speed_km_per_s": 4.9, "lifetime_ps": 52, "percent_of_heat": 2.4}, {"branch": 1, "at": "q = (1/17, 0, 0)", "equivalent_wavevectors": 6, "frequency_cm-1": 16, "speed_km_per_s": 3.0, "lifetime_ps": 120, "percent_of_heat": 2.3}, {"branch": 3, "at": "q = (0, 0, 1/9)", "equivalent_wavevectors": 2, "frequency_cm-1": 28, "speed_km_per_s": 5.3, "lifetime_ps": 84, "percent_of_heat": 1.8}, {"branch": 3, "at": "q = (1/17, 2/17, 1/9)", "equivalent_wavevectors": 12, "frequency_cm-1": 80, "speed_km_per_s": 4.6, "lifetime_ps": 30, "percent_of_heat": 1.8}, {"branch": 3, "at": "q = (2/17, 1/17, 0)", "equivalent_wavevectors": 12, "frequency_cm-1": 78, "speed_km_per_s": 4.8, "lifetime_ps": 27, "percent_of_heat": 1.7}, {"branch": 3, "at": "q = (1/17, 1/17, 1/9)", "equivalent_wavevectors": 12, "frequency_cm-1": 58, "speed_km_per_s": 5.1, "lifetime_ps": 21, "percent_of_heat": 1.7}], "heat_capacity_weighted_anharmonic_linewidth_percent_of_frequency": 2.1, "cubic_forces_at_classical_thermal_displacements_percent_of_harmonic": 21, "four_phonon_percent_of_heat_carrying_phonons_scattering": 11, "tunnelling_percent_of_conductivity": 1}, "structure": {"cell": {"a": 4.08, "c": 7.103}, "sites": [["Sr", "1a", 0, 0, 0], ["Zn", "2d", "1/3", "2/3", 0.3708], ["P", "2d", "1/3", "2/3", 0.7243]], "relaxed_in": "r²SCAN", "starting_structure": "a calculated one from the Materials Project"}, "ground_state": {"method": "r²SCAN", "program": "dft", "energy_above_hull_meV_per_atom": 0, "magnetic_order": "none"}, "notes_on_the_results": {"notes": ["The conductivity would be 14% higher without four-phonon scattering, and 1% lower in the relaxation-time approximation.", "Our own correction for the longest sound waves, which phono3py's mesh samples poorly, gives 8% of the conductivity.", "By the fitted force constants, the lowest optical mode at Γ is 86 cm⁻¹, moving the atoms mostly perpendicular to c, with 77% of its kinetic energy on Zn and 23% on P; and the lowest mode of the waves that double the cell, at A, is 49 cm⁻¹, moving the atoms mostly perpendicular to c, with 40% of its kinetic energy on Zn, 38% on Sr and 21% on P.", "A separate calculation of its harmonic spectrum, by frozen waves, found no imaginary mode at its own wavevectors.", "The remaining notes are on the crystal's structure and ground state.", "At its size, the gap in r²SCAN is typically 20 to 40% too narrow, by our tests, and can be under half the real one."]}, "run_times": {"this_property": ["Drawing of randomly displaced supercells: 1 s on 4 vCPUs (AMD EPYC).", "r²SCAN single point, 112 runs: from 8 s (20 atoms, 2×2×2 k-mesh) to 30 s (30 atoms, 12 k-points) on 4 vCPUs (AMD EPYC), summing to 33 min.", "r²SCAN single point, 6 runs (30 atoms): from 10 s (18 k-points) to 17 s (36 k-points) on 16 vCPUs (AMD EPYC), summing to 82 s.", "r²SCAN DFPT permittivity and Born charges with their ground state (5 atoms, 243 k-points, 1,125-point k-mesh for the density and further k-points of its own for the field's response): 59 s on 4 vCPUs (AMD EPYC).", "phono3py and FourPhonon, phonon Boltzmann transport with three-phonon scattering and randomly sampled four-phonon processes, after a fit of force constants to given forces (5 atoms, 2,601 three-phonon q-points): 3.3 min on 16 vCPUs (AMD EPYC).", "Together these used 3.5 vCPU-hours."]}}